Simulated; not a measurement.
{"material": "amorphous Hf₀.₆Si₀.₄O₁.₂₂N₀.₅₂ on 4H-SiC", "family": "amorphous insulators on GaN and silicon carbide", "design": {"channel": "4H-SiC", "host": "Hf", "guest": "Si", "share": 0.4, "nitrogen": 0.3}, "what": "one cell of amorphous Hf₀.₆Si₀.₄O₁.₂₂N₀.₅₂", "formula": "Hf24N20O50Si16", "method": "Quenched from the melt with the learned potential PET-MAD, which also gave the vibrations, and relaxed with its cell in r²SCAN (our DFT code). The gap with vibrations is from one snapshot, so its difference from the gap at rest is noisy. A gap is at Γ. It passes over one filled level for every 20 anions, and up to as many empty ones that are spread over fewer than ten atoms. The optical permittivity is from r²SCAN in VASP.", "check_against_measurements": {"summary": "Barriers for holes were compared with 18 photoemission values from three groups, mostly of simple oxides on GaN. A change of insulator within one group's values was 0.63 eV off, against 1.03 eV for predicting no change, but among the metal oxides alone it was hardly better than predicting no change. Barriers for electrons failed the same check (1.6 eV off, no better than no change), and oxynitrides, the interface's own dipole and the other properties are unchecked.", "properties": {"barrier for holes": {"bar": "missed, with an error in a change of 0.63 eV, where 0.5 was allowed and predicting no change gives 1.03", "least_change_taken_as_resolved": "0.65 eV"}}, "failed": {"barrier for electrons": "an error in a change of 1.63 eV, against a bar of 0.50 and 1.60 for predicting no change"}}, "known_limit": "Against 12 measured cases on GaN and SiC, ten of this method's conduction edges were within about 0.8 eV, as often high as low. MgO's was about 3 eV too low, and that of an oxide of Al and Ti 1.5 eV too high. So a change in the barrier for electrons between insulators was no better than predicting none.", "caveats": ["By our own rule, a cell is partly crystallised if its cations' strongest Bragg peak is over half a perfect crystal's. Glassy ones have 0.15 to 0.4 of it, and some lie between.", "The hybrid's gaps of these glasses can miss those of real films by about 2 eV either way. Silica's is 9.9 eV against a measured 8.9 (Afanas'ev and Stesmans, 2000), and MgO's barriers on GaN are 2.3 eV for holes and 0.1 for electrons, against a measured 1.2 and 2.8 (Supardan and colleagues, 2019)."], "quench_ps": 14.1, "partly_crystallised": false, "density_g_cm3": 6.967, "optical_permittivity_zz": 4.135, "gap_ev": {"r2scan": 3.844, "hse06": 4.781, "dielectric_dependent_pbe0": 5.47, "dielectric_dependent_pbe0_with_vibrations": 5.429}, "cations": {"Hf": {"anions_around": 6.333, "median_bond_angstrom": 2.124}, "Si": {"anions_around": 4.0, "median_bond_angstrom": 1.665}}, "largest_force_left_ev_angstrom": 0.035, "structure_from_learned_potential": {"lattice_angstrom": [[11.231, 0.0, 0.0], [0.0, 11.231, 0.0], [0.0, 0.0, 11.231]], "sites_fractional": [["Si", 0.9208, 0.8848, 0.3772], ["O", 0.8146, 0.0597, 0.8655], ["O", 0.2882, 0.7143, 0.6084], ["Si", 0.4679, 0.3812, 0.8847], ["Hf", 0.6473, 0.9498, 0.4793], ["Si", 0.1143, 0.9605, 0.4658], ["O", 0.6298, 0.8627, 0.6564], ["Hf", 0.0211, 0.8089, 0.1213], ["Hf", 0.2042, 0.7302, 0.362], ["O", 0.4887, 0.4282, 0.5198], ["Hf", 0.9071, 0.7367, 0.5952], ["O", 0.1064, 0.1662, 0.0053], ["O", 0.819, 0.88, 0.4792], ["Hf", 0.9424, 0.061, 0.9827], ["Hf", 0.4591, 0.0261, 0.1208], ["Hf", 0.4882, 0.2247, 0.4499], ["O", 0.4208, 0.7024, 0.0509], ["O", 0.2753, 0.4484, 0.5796], ["Hf", 0.6514, 0.1498, 0.9099], ["O", 0.66, 0.7493, 0.1964], ["O", 0.2644, 0.7899, 0.8778], ["O", 0.8284, 0.1128, 0.5926], ["N", 0.4521, 0.4725, 0.2025], ["Si", 0.9527, 0.1299, 0.2772], ["O", 0.2119, 0.4299, 0.2474], ["O", 0.709, 0.8019, 0.8754], ["Hf", 0.1626, 0.5943, 0.6344], ["N", 0.8546, 0.2293, 0.3304], ["O", 0.7195, 0.2814, 0.0256], ["N", 0.4997, 0.7598, 0.8222], ["O", 0.3708, 0.9316, 0.6843], ["O", 0.7008, 0.2956, 0.5207], ["N", 0.4953, 0.8514, 0.4629], ["O", 0.6907, 0.4693, 0.1509], ["Si", 0.3964, 0.7895, 0.938], ["Si", 0.7031, 0.4271, 0.011], ["O", 0.1762, 0.5365, 0.8063], ["O", 0.0298, 0.9395, 0.8567], ["N", 0.0999, 0.4614, 0.0071], ["O", 0.8479, 0.6586, 0.7723], ["Hf", 0.9758, 0.536, 0.8967], ["O", 0.6156, 0.3143, 0.3165], ["O", 0.0312, 0.8125, 0.4559], ["N", 0.1382, 0.6999, 0.1978], ["Si", 0.1554, 0.1046, 0.1303], ["Hf", 0.6594, 0.611, 0.801], ["O", 0.9218, 0.3373, 0.552], ["O", 0.4142, 0.9276, 0.985], ["Si", 0.5896, 0.445, 0.2562], ["N", 0.3566, 0.2989, 0.3606], ["Hf", 0.6543, 0.5184, 0.5121], ["N", 0.2434, 0.9129, 0.404], ["O", 0.8732, 0.8912, 0.0271], ["Hf", 0.3632, 0.3112, 0.1884], ["N", 0.6095, 0.57, 0.3403], ["O", 0.9198, 0.556, 0.213], ["Si", 0.7092, 0.1869, 0.6209], ["N", 0.0007, 0.0128, 0.3695], ["O", 0.2001, 0.3097, 0.8375], ["N", 0.8873, 0.8097, 0.2534], ["O", 0.8706, 0.8807, 0.6972], ["N", 0.4827, 0.2299, 0.8854], ["N", 0.0988, 0.9949, 0.6084], ["Hf", 0.4821, 0.6679, 0.2156], ["N", 0.6838, 0.0173, 0.3092], ["N", 0.6385, 0.0353, 0.066], ["O", 0.76, 0.4844, 0.6628], ["O", 0.4288, 0.4374, 0.7548], ["O", 0.5782, 0.6256, 0.6411], ["Hf", 0.7005, 0.1737, 0.2088], ["Hf", 0.7834, 0.6333, 0.2941], ["Hf", 0.9495, 0.045, 0.6986], ["Si", 0.9014, 0.4466, 0.6454], ["N", 0.5932, 0.4695, 0.9136], ["O", 0.0696, 0.7458, 0.6951], ["Hf", 0.41, 0.107, 0.7548], ["Si", 0.1502, 0.1783, 0.8601], ["O", 0.7989, 0.4586, 0.402], ["Hf", 0.3149, 0.4803, 0.3915], ["O", 0.7844, 0.6628, 0.4774], ["Hf", 0.8914, 0.8137, 0.8623], ["O", 0.5075, 0.201, 0.1632], ["O", 0.1025, 0.9702, 0.1106], ["O", 0.9591, 0.4156, 0.771], ["Hf", 0.4535, 0.7763, 0.6246], ["Si", 0.8287, 0.3235, 0.4395], ["O", 0.3465, 0.4227, 0.967], ["Hf", 0.1992, 0.8998, 0.7516], ["O", 0.6944, 0.2331, 0.752], ["N", 0.4039, 0.2314, 0.6189], ["O", 0.0123, 0.168, 0.815], ["O", 0.9784, 0.5616, 0.5951], ["O", 0.4251, 0.893, 0.2379], ["O", 0.1572, 0.5781, 0.4428], ["O", 0.0867, 0.1773, 0.2337], ["Si", 0.2117, 0.4361, 0.9077], ["O", 0.2954, 0.1275, 0.1371], ["O", 0.6027, 0.0999, 0.5694], ["O", 0.8143, 0.5048, 0.9609], ["Hf", 0.0869, 0.5273, 0.1751], ["Si", 0.6038, 0.8708, 0.7994], ["Hf", 0.7377, 0.9141, 0.1656], ["N", 0.3619, 0.6557, 0.3469], ["N", 0.8721, 0.0884, 0.1518], ["O", 0.9931, 0.7048, 0.9711], ["Si", 0.3948, 0.9296, 0.3792], ["O", 0.4398, 0.0666, 0.3906], ["N", 0.2433, 0.0725, 0.8189], ["O", 0.5681, 0.0102, 0.8182], ["Si", 0.395, 0.3795, 0.628]]}, "structure_after_r2scan": {"lattice_angstrom": [[11.157, 0.089, 0.46], [0.089, 11.018, 0.421], [0.46, 0.421, 11.307]], "sites_fractional": [["Si", 0.9162, 0.9084, 0.3693], ["O", 0.8245, 0.0525, 0.842], ["O", 0.265, 0.7261, 0.6435], ["Si", 0.4679, 0.3502, 0.9021], ["Hf", 0.6255, 0.9503, 0.4637], ["Si", 0.1115, 0.9604, 0.4556], ["O", 0.6419, 0.8428, 0.6487], ["Hf", 0.0217, 0.8029, 0.1227], ["Hf", 0.184, 0.7231, 0.3564], ["O", 0.4909, 0.4112, 0.5238], ["Hf", 0.8215, 0.7559, 0.601], ["O", 0.0876, 0.1345, 0.0023], ["O", 0.8059, 0.9041, 0.4733], ["Hf", 0.9033, 0.116, 0.9882], ["Hf", 0.4622, 0.0467, 0.0831], ["Hf", 0.4668, 0.2142, 0.4641], ["O", 0.4209, 0.6998, 0.0611], ["O", 0.2796, 0.4528, 0.6066], ["Hf", 0.6629, 0.1403, 0.8689], ["O", 0.6545, 0.7416, 0.1873], ["O", 0.2682, 0.7837, 0.8939], ["O", 0.8604, 0.1386, 0.5805], ["N", 0.4574, 0.4528, 0.2097], ["Si", 0.976, 0.1739, 0.2747], ["O", 0.211, 0.4393, 0.2612], ["O", 0.7024, 0.8511, 0.906], ["Hf", 0.1437, 0.5916, 0.6627], ["N", 0.9594, 0.3167, 0.3239], ["O", 0.7757, 0.2613, 0.9544], ["N", 0.5115, 0.7431, 0.8272], ["O", 0.382, 0.9239, 0.6899], ["O", 0.7468, 0.3259, 0.4953], ["N", 0.4838, 0.828, 0.4589], ["O", 0.6926, 0.3743, 0.1373], ["Si", 0.401, 0.7843, 0.9412], ["Si", 0.7235, 0.3963, 0.9908], ["O", 0.1936, 0.5287, 0.8316], ["O", 0.033, 0.9382, 0.8387], ["N", 0.0929, 0.4464, 0.0304], ["O", 0.7765, 0.6866, 0.7746], ["Hf", 0.9953, 0.5584, 0.9113], ["O", 0.6068, 0.2813, 0.333], ["O", 0.0247, 0.828, 0.4417], ["N", 0.1017, 0.6698, 0.217], ["Si", 0.1618, 0.0857, 0.1188], ["Hf", 0.6304, 0.5803, 0.7932], ["O", 0.9534, 0.3783, 0.5636], ["O", 0.4292, 0.9273, 0.9627], ["Si", 0.5949, 0.4109, 0.2521], ["N", 0.3341, 0.2857, 0.3782], ["Hf", 0.6548, 0.5123, 0.5063], ["N", 0.2412, 0.9065, 0.3865], ["O", 0.8854, 0.9309, 0.0332], ["Hf", 0.3397, 0.3051, 0.2023], ["N", 0.63, 0.5344, 0.322], ["O", 0.8883, 0.5618, 0.1784], ["Si", 0.7305, 0.2005, 0.5866], ["N", 0.9976, 0.0389, 0.3665], ["O", 0.2088, 0.2957, 0.8606], ["N", 0.879, 0.8276, 0.2548], ["O", 0.8822, 0.8896, 0.6877], ["N", 0.4804, 0.1955, 0.9043], ["N", 0.1136, 0.9856, 0.5994], ["Hf", 0.4841, 0.6401, 0.2134], ["N", 0.6813, 0.0029, 0.2938], ["N", 0.6564, 0.0581, 0.0557], ["O", 0.757, 0.4895, 0.6656], ["O", 0.4406, 0.4171, 0.7701], ["O", 0.5526, 0.6028, 0.6371], ["Hf", 0.6833, 0.1654, 0.1992], ["Hf", 0.784, 0.6458, 0.2897], ["Hf", 0.9674, 0.0551, 0.6921], ["Si", 0.905, 0.4845, 0.6482], ["N", 0.5953, 0.4322, 0.9221], ["O", 0.0483, 0.7052, 0.7778], ["Hf", 0.4061, 0.0851, 0.7698], ["Si", 0.1448, 0.1666, 0.8602], ["O", 0.8443, 0.5118, 0.4141], ["Hf", 0.3027, 0.4732, 0.4076], ["O", 0.7257, 0.6861, 0.471], ["Hf", 0.8829, 0.8358, 0.8651], ["O", 0.4934, 0.2017, 0.1686], ["O", 0.1309, 0.9439, 0.1372], ["O", 0.9885, 0.4679, 0.7584], ["Hf", 0.4431, 0.764, 0.6292], ["Si", 0.8866, 0.3717, 0.4404], ["O", 0.3456, 0.3964, 0.9891], ["Hf", 0.1936, 0.8828, 0.7566], ["O", 0.6815, 0.2414, 0.7137], ["N", 0.3974, 0.2213, 0.6407], ["O", 0.0132, 0.1834, 0.809], ["O", 0.9497, 0.62, 0.5939], ["O", 0.4368, 0.9272, 0.2266], ["O", 0.1542, 0.5791, 0.4741], ["O", 0.1168, 0.1829, 0.2136], ["Si", 0.2124, 0.4185, 0.932], ["O", 0.2975, 0.1324, 0.0977], ["O", 0.6316, 0.1173, 0.5327], ["O", 0.8206, 0.4989, 0.9475], ["Hf", 0.0496, 0.4826, 0.2034], ["Si", 0.6145, 0.8601, 0.7976], ["Hf", 0.7297, 0.9041, 0.1506], ["N", 0.3511, 0.6477, 0.3402], ["N", 0.8767, 0.1517, 0.1676], ["O", 0.9557, 0.7154, 0.99], ["Si", 0.3933, 0.9212, 0.371], ["O", 0.4492, 0.047, 0.4182], ["N", 0.2341, 0.0549, 0.8205], ["O", 0.5823, 0.0066, 0.7852], ["Si", 0.3964, 0.3726, 0.6465]]}, "run_times": ["r²SCAN and HSE06 on the channel's crystal in our DFT code (8 atoms): 8 s on 16 vCPUs (Intel Xeon).", "melt, quench and vibrations of the glass with PET-MAD, 6 runs (110 atoms): 1,594 to 2,235 s each on 4 vCPUs (AMD EPYC).", "r²SCAN relaxation of the glass in our DFT code, 6 runs (110 atoms): 132 to 493 s each on 16 vCPUs (AMD EPYC, Intel Xeon).", "levels of the glass in our DFT code, once with HSE06 and twice with dielectric-dependent PBE0, 6 runs (110 atoms): 408 to 631 s each on 16 vCPUs (AMD EPYC, Intel Xeon).", "melt and quench of the insulator on the channel with PET-MAD, 10 runs (288 atoms): 636 to 1,786 s each on 16 vCPUs (AMD EPYC, Intel Xeon).", "r²SCAN relaxation of the stack in our DFT code, 10 runs (384 atoms): 231 to 625 s each on 16 vCPUs (AMD EPYC, Intel Xeon)."]}